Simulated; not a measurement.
{"material": "amorphous Al₇₃Si₂₇ oxide", "nominal_atomic_percent": {"Al": 27.7, "O": 62.05, "Si": 10.25}, "how_its_cells_were_made": "The learned potential PET-MAD-S 1.6 cooled 6 melts of about 101 atoms (starting temperature 3500 to 4100 K) at 77 to 90 K/ps, with its pressure corrected to DFT's, to 45% of their starting temperature, and then to 300 K in a few ps. VASP, in r²SCAN+rVV10 without spin, then relaxed each glass's atoms and volume at 0 K. Springs kept the hot anions from pairing. So fast a quench leaves more disorder than a real glass has, and the composition may really crystallise or unmix.", "cell": "Number 6 of 6. One cell's values scatter about the glass's.", "atoms_in_the_cell": {"Al": 28, "O": 62, "Si": 10}, "structure": {"method": "A learned potential's quench, last relaxed in r²SCAN+rVV10 by our DFT code.", "cubic_cell_side_angstrom": 10.404, "positions_angstrom": {"Al": [[1.4, 2.15, 5.4], [3.21, 4.56, 4.94], [7.78, 5.54, 4.9], [3.45, 8.04, 1.36], [10.36, 9.88, 4.33], [5.01, 1.25, 8.56], [6.42, 3.75, 10.26], [1.77, 0.26, 2.57], [4.11, 2.28, 0.65], [4.24, 1.76, 3.91], [7.24, 5.71, 1.85], [7.89, 3.15, 7.38], [2.22, 0.19, 10.23], [7.26, 5.71, 8.14], [0.27, 4.79, 5.54], [1.74, 4.2, 8.34], [4.2, 8.7, 8.61], [10.13, 5.31, 2.58], [5.47, 4.04, 2.95], [1.28, 3.1, 0.57], [10.37, 8.93, 9.28], [7.14, 9.24, 7.74], [1.28, 7.29, 4.12], [2.74, 4.84, 1.98], [9.45, 4.77, 10.02], [0.39, 8.33, 1.42], [2.24, 6.53, 9.93], [0.35, 1.57, 8.31]], "O": [[5.24, 2.66, 9.66], [10.13, 8.37, 7.71], [9.85, 3.1, 0.35], [8.23, 9.98, 8.94], [5.41, 0.89, 4.94], [0.41, 6.95, 2.55], [7.73, 4.11, 9.09], [7.09, 9.31, 3.38], [4.14, 5.1, 6.28], [7.64, 7.45, 7.6], [0.32, 8.37, 5.03], [9.07, 0.53, 4.72], [2.71, 6.4, 1.26], [1.53, 2.62, 9.14], [7.59, 4.8, 6.59], [3.89, 4.87, 3.29], [8.95, 6.14, 8.97], [0.26, 9.64, 2.6], [0.96, 7.73, 10.12], [5.87, 4.81, 1.17], [7.18, 7.37, 1.6], [3.86, 0.79, 10.11], [8.89, 5.28, 1.28], [2.94, 5.54, 8.55], [9.04, 2.52, 2.87], [3.49, 0.17, 3.37], [6.8, 9.78, 0.78], [5.57, 9.86, 8.42], [0.59, 0.17, 9.4], [7.34, 7.19, 4.93], [3.03, 3.68, 0.66], [2.71, 9.67, 8.39], [7.75, 2.58, 5.3], [1.77, 1.44, 1.21], [10.01, 5.95, 6.66], [1.68, 5.6, 4.67], [4.41, 7.49, 7.4], [3.79, 1.38, 7.31], [1.06, 4.24, 2.11], [9.01, 0.77, 0.87], [6.32, 2.19, 7.23], [9.34, 8.75, 0.38], [1.47, 3.87, 6.63], [5.38, 3.26, 4.64], [5.6, 5.47, 8.56], [3.69, 7.79, 9.99], [4.89, 8.58, 2.05], [2.21, 9.36, 1.19], [1.17, 0.84, 4.19], [10.27, 2.99, 5.07], [0.85, 5.01, 9.72], [2.88, 2.77, 4.66], [5.07, 8.54, 4.76], [1.29, 1.02, 6.85], [7.17, 9.57, 6.07], [7.29, 2.72, 0.95], [9.43, 5.23, 4.22], [3.0, 9.69, 5.77], [4.75, 2.43, 2.31], [2.76, 8.12, 3.58], [6.92, 4.97, 3.43], [9.35, 2.38, 7.79]], "Si": [[9.05, 2.08, 4.43], [9.32, 7.03, 7.6], [3.69, 9.22, 4.36], [6.7, 8.67, 4.84], [6.16, 2.14, 5.56], [4.32, 5.91, 7.64], [2.74, 0.21, 7.05], [6.46, 8.73, 2.0], [8.75, 2.28, 1.29], [8.25, 9.96, 0.16]]}}, "density": {"method": "The volume that VASP's r²SCAN+rVV10 gave after the learned potential's quench.", "known_error": "It was 4% from the measured density (root mean square) in 45 oxide glasses and dense films.", "g_per_cm3": 2.99}, "thermal_conductivity": {"method": "Calculated by the harmonic theory of Allen and Feldman, in r²SCAN+rVV10 without spin, by our plane-wave PAW DFT code. That relaxed the cell's atoms again at its volume, to 0.003 eV/Å, and found its force constants by perturbation theory, at 500 eV and Γ. They were interpolated to 4×4×4 wavevectors, with the long-ranged forces of the Born charges. A mode's diffusivity sums its couplings to the others by the heat flux, and we gave that sum's delta function a Gaussian's standard deviation of 1.5 meV, which is four spacings of the lower half of the modes. The modes have Bose–Einstein statistics, and the structure is frozen at every temperature. Anharmonicity, the long free paths of sound waves, any electrons' heat and a film's interfaces are left out.", "known_error": "It usually reads low, and it failed its check on films. For about 55 bulk oxide glasses at room temperature, it gave a median 0.8 of the measured value, and 0.65 to 1.1 for eight in ten. About a quarter of those were measured as diffusivities, which we multiplied by our own heat capacities. For 19 oxide and nitride films the median was 0.8 too, but that range was 0.5 to 1.6, and it predicted the changes between one laboratory's films no better than assuming none. In–Zn and In–Ga–Zn oxides read 0.45 to 0.75, and no oxide of Hf or Zr could be checked. Other temperatures are nearly unchecked, and the cold values can be much lower still, as Si₃N₄'s was at 100 K.", "at_300_k_w_per_m_k": 1.26, "along_x_y_and_z_at_300_k_w_per_m_k": [1.22, 1.21, 1.36], "by_temperature_w_per_m_k": {"100 K": 0.497, "150 K": 0.773, "200 K": 0.986, "250 K": 1.14, "300 K": 1.26, "400 K": 1.42, "500 K": 1.51, "600 K": 1.56}}, "dielectric_response": {"method": "Perturbation theory in r²SCAN+rVV10 by our DFT code, on a shifted 2×2×2 mesh, with the ions' part from the harmonic modes at Γ. One soft mode can dominate that part in a cell.", "known_error": "These weren't themselves checked against measurements. In 356 oxide cells both constants were a median 2% above those of a method in VASP, whose static constant erred by about 25% against measured oxides. That one was 1.6 to 1.8 times too high for five of nine films with much La or Zr, and only 0.4 to 0.6 of the four highest measured constants, those of Nb₂O₅, SrTa₂O₆, LaLuO₃ and a bismuth borate.", "electronic_dielectric_constant": 2.68, "static_dielectric_constant": 7.7, "mean_born_charges_e": {"Al": 2.76, "O": -1.77, "Si": 3.25}}, "run_times": ["r²SCAN+rVV10 relaxation, perturbation theory with a field and Allen–Feldman sums in our DFT code (100 atoms): 416 s on 16 vCPUs (AMD EPYC)."]}